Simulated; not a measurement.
{"formula": "CrPdAl2", "space_group": "P4/mmm", "property": "optical response and colour of a metal", "method": {"name": "r²SCAN", "program": "dft", "known_error": "In our tests on 21 metals, its reflectance near 633 nm missed the measured one by 4 percentage points in the median, but by 19 to 28 in copper, TiN and AuAl₂, and in an earlier test by 38 in VN."}, "notes": ["The spectrum is that of independent particles, without local fields or spin–orbit coupling. The free electrons' damping isn't calculated, but taken as 0.1 eV. The transitions between bands are smeared by 0.1 eV, and their lifetimes, which would smooth peaks and dips, are left out.", "A reflectance is a flat surface's at normal incidence, and the colour is that of its mirror reflection in daylight. They and ε are means over polarisations. The film is free-standing and has that mean ε, and the sunlight is AM1.5G. The sphere is far smaller than the wavelength, and a value for a range is a mean over photon energy. The dip is the lowest clear local minimum from 390 to 750 nm, and its place is only rough.", "These are the figures of the magnetic order that is given, and can change much with that order. The plasma energy and colour can be far off if the moments are false.", "The lowest plasmon is taken as the first energy at which ε₁ rises through zero with an ε₂ under 2, or under 5 if that zero is sharp. The strongest peak of energy loss can lie far higher. Over 8 eV ε₁ often grazes zero, so the plasmon can be many eV wide, and another zero could have counted. Its energy hasn't been tested against measurement.", "The remaining notes are on the crystal's structure and ground state.", "r²SCAN puts the magnetic metals Cr, Fe and Co too low in energy beside many of their compounds, so one that has been made can seem unstable, most of all where that element is among its competing phases.", "r²SCAN can give a metal moments that are too large, or that the real one lacks, and can choose the wrong order."], "values": {"unscreened_plasma_energy_of_free_electrons_eV": 3.61, "polarisation_of_plasmon_and_onset": "none, as they are those of the mean ε", "lowest_plasmon_eV": 17.94, "interband_onset_eV": null, "reflectance_percent": {"450 nm": 46, "550 nm": 45, "633 nm": 45, "650 nm": 45}, "permittivity_at_633_nm": {"ε1": 7.3, "ε2": 16}, "dip_in_reflectance": {"wavelength_nm": 530, "reflectance_percent": 44}, "interband_ε2": {"0.5 eV": 39, "0.75 eV": 25, "1 eV": 17, "1.25 eV": 15, "1.5 eV": 16, "2 eV": 16, "3 eV": 14, "5 eV": 9.0}, "colour_CIELAB": {"L*": 73, "a*": 1, "b*": -2, "C*": 2}, "sunlight_absorbed_by_an_opaque_piece_percent": 51, "daylight_through_a_10_nm_film_percent": 28, "width_of_hyperbolic_range_eV": 0.0, "absorption_of_a_small_sphere_in_water_um2_per_um3": {"400 to 700 nm": 13, "700 to 1350 nm": 6.6}, "mean_interband_ε2_from_800_to_2500_nm": 21}, "structure": {"cell": {"a": 4.372, "c": 3.004}, "sites": [["Cr", "1a", 0, 0, 0], ["Pd", "1c", 0.5, 0.5, 0], ["Al", "2e", 0, 0.5, 0.5]], "relaxed_in": "r²SCAN", "starting_structure": "a calculated one from the Alexandria database"}, "ground_state": {"method": "r²SCAN", "program": "dft", "energy_above_hull_meV_per_atom": 77, "magnetic_order": "antiferromagnetic"}, "notes_on_the_results": {"notes": ["The mean ε₁ first rises through zero at 1.00 eV, but with an ε₂ of 18 that is too damped to count as a plasmon. The lowest zero that is sharp, or has little loss, is the plasmon at 17.94 eV.", "Up to 8 eV, the mean ε₂ of the transitions between bands has local peaks of 39 at 0.5 eV and 10 at 5.3 eV. It is already over 1 at 0.3 eV, the lowest energy that is looked at, so no onset is given. A clear window, in which it stays under 1 just above the plasmon, is looked for only where the plasmon lies under 5 eV.", "At 633 nm, depending on the polarisation, it reflects 47% across c and 41% along c, a contrast of 6 points.", "The absorption of a small sphere of it in water has no strong, clear peak between 0.5 and 5 eV, but rises to 45 μm² per μm³ by 5 eV. The sphere's plasmon needs ε₁ near −3.5 and a small ε₂.", "From 2.83 eV to 3.84 eV, ε₁ is negative for one polarisation and positive for another, and that is the widest of several such stretches. But to count as hyperbolic it has to be larger in size than ε₂ in both, and no such range is 0.05 eV wide. Within that stretch it comes nearest at 2.99 eV, where ε is 4.0 + 13i across c and −5.0 + 16i along c."]}, "run_times": {"this_property": ["r²SCAN single point with independent-particle optics (8 atoms, 768 k-points, 384-point k-mesh for the optics, 95 bands, k·p interpolation between the k-points, spin-polarised): 2.4 min on 4 vCPUs (Intel Xeon)."]}}